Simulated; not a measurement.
{"material": "CuZn(110) on YOF(0001) (rhombohedral oxyfluoride structure)", "family": "metal films on oxides and halides", "design": {"metal": "CuZn(110)", "substrate": "YOF(0001)"}, "interface": "CuZn(110) on YOF(0001) (rhombohedral oxyfluoride structure)", "metal_structure": "caesium chloride", "model": "A clean film on a clean face, at 0 K. It is strained to a common cell with at least six of its atoms to a layer, and never to a smaller one or a multiple of that, even where the two lattices match, so it usually meets the face at many different sites. The work of adhesion is the work to part them, or twice the metal's surface energy if that is less. The contact angle follows from it by the Young–Dupré equation.", "method": "r²SCAN+rVV10 with PAW at 450 eV, in the DFT code. The learned potential PET-MAD searched for the face's reconstruction and the film's placing, and DFT relaxed the lowest that it found, with the ceramic's lower half held and the film's outer layers rigid. There is no dipole correction. Each material's crystal and surface energy, and an insulator's band edges, were calculated once beforehand, and aren't among this design's timed runs.", "check_against_measurements": {"summary": "The work of adhesion was compared with published wetting, mostly read at second hand (Harding 1970, Ogino 1973, Li 1992, Gladkikh 2015, and others). Nearly all is of liquid drops, whose works were divided by 0.78, the median ratio of the liquids' measured tensions to the calculated surface energies. On 46 pairs, changes were 0.73 J/m² off, against 0.84 for predicting none, but changes of substrate alone were no better than predicting none, and Fe, Co and Ni on silica came out about 1 J/m² too low. So the least change is supported only for a change of metal. A single contact angle, fitted to all pairs, does better, at 0.60. Pairs that reacted in the laboratory were left out, though some are allowed here, such as Ti on MgO. The angle was not scored, and the height and the barrier are unchecked. Three pairs that were found later, on Y₂O₃ and BaTiO₃, were missed by 0.4 to 0.6 J/m², and leave those figures nearly as they are. Only 16 of the listed crystals were compared, so the rest are unchecked, as are films of Sb, Bi and compounds.", "properties": {"work of adhesion": {"bar": "missed, with an error in a change of 0.73 J/m² where at most 0.45 was allowed, and 73% of signs right where 80% were needed", "least_change_taken_as_resolved": "0.8 J/m²"}}, "failed": {"a work of adhesion's change between two substrates": "an error in a change of 0.68 J/m², against a bar of 0.45 and 0.60 for predicting no change"}}, "warnings": ["The film is perfectly ordered, and none of its elements is let gather at a face. Its contact angle is only formal."], "work_of_adhesion_J_per_m2": 0.39, "work_to_part_J_per_m2": 0.39, "work_to_part_before_sides_relax_J_per_m2": 0.41, "work_to_part_by_PET_MAD_J_per_m2": 0.27, "given_back_as_sides_relax_J_per_m2": {"film": 0.01, "ceramic": 0.01}, "contact_angle_degrees": 139, "metal_surface_energy_J_per_m2": 1.61, "ceramic_surface_energy_mean_of_both_faces_J_per_m2": 0.68, "first_layer_above_highest_ceramic_atom_angstrom": 2.54, "first_layer_to_nearest_ceramic_atom": {"Cu–F": {"least_angstrom": 2.75, "mean_angstrom": 3.07, "film_atoms": 8, "film_atoms_near_the_least": 4, "near_means_within_angstrom": 0.35}, "Cu–Y": {"least_angstrom": 3.79, "mean_angstrom": 3.98, "film_atoms": 8, "film_atoms_near_the_least": 7, "near_means_within_angstrom": 0.35}, "Cu–O": {"least_angstrom": 4.32, "mean_angstrom": 4.5, "film_atoms": 8, "film_atoms_near_the_least": 7, "near_means_within_angstrom": 0.35}, "Zn–F": {"least_angstrom": 2.41, "mean_angstrom": 2.9, "film_atoms": 8, "film_atoms_near_the_least": 4, "near_means_within_angstrom": 0.35}, "Zn–Y": {"least_angstrom": 3.7, "mean_angstrom": 3.86, "film_atoms": 8, "film_atoms_near_the_least": 7, "near_means_within_angstrom": 0.35}, "Zn–O": {"least_angstrom": 4.19, "mean_angstrom": 4.37, "film_atoms": 8, "film_atoms_near_the_least": 7, "near_means_within_angstrom": 0.35}}, "in_the_top_angstrom_of_a_cell_of_the_bare_face": "1 F", "area_angstrom2": 99.3, "film_principal_strains": [0.0476, -0.008], "angle_as_laid_between_film_shortest_in_plane_bond_and_face_shortest_repeat_degrees": 8.9, "k_mesh": [3, 3, 1], "electron_barrier_with_HSE06_edges_eV": 3.32, "ceramic_HSE06_gap_on_its_mesh_eV": 6.66, "barrier_range_over_the_middle_atoms_eV": 0.1, "barrier_definition": "The bulk's HSE06 conduction edge, lined up on the electrostatic potential at the slab's middle atoms, less the slab's r²SCAN+rVV10 Fermi level. The range is the span of those atoms' line-ups. That span is between single sites of a thin, relaxed slab, and isn't the mean's error. In 173 test designs the innermost atoms alone moved the mean by at most about 0.25 eV.", "bulk_HSE06_and_r2SCAN_edges_seconds_on_16_CPUs": 13, "crystals": ["YOF is indexed in R-3m, with a = 3.786 Å, c = 18.834 Å, as DFT relaxed it. It started from the Crystallography Open Database's entry 2106385, which PET-MAD relaxed first.", "CuZn is indexed in Pm-3m, with a = 2.906 Å, as DFT relaxed it. It started from the Crystallography Open Database's entry 9008814, which PET-MAD relaxed first."], "structure_relaxed_by_PET_MAD": {"cell_angstrom": [[7.572, 6.558, 0.0], [-7.572, 6.558, 0.0], [0.0, 0.0, 30.916]], "elements": ["F", "F", "F", "F", "F", "F", "F", "F", "Y", "Y", "Y", "Y", "Y", "Y", "Y", "Y", "O", "O", "O", "O", "O", "O", "O", "O", "O", "O", "O", "O", "O", "O", "O", "O", "Y", "Y", "Y", "Y", "Y", "Y", "Y", "Y", "F", "F", "F", "F", "F", "F", "F", "F", "F", "F", "F", "F", "F", "F", "F", "F", "Y", "Y", "Y", "Y", "Y", "Y", "Y", "Y", "O", "O", "O", "O", "O", "O", "O", "O", "O", "O", "O", "O", "O", "O", "O", "O", "Y", "Y", "Y", "Y", "Y", "Y", "Y", "Y", "F", "F", "F", "F", "F", "F", "F", "F", "Zn", "Zn", "Zn", "Zn", "Zn", "Zn", "Zn", "Zn", "Cu", "Cu", "Cu", "Cu", "Cu", "Cu", "Cu", "Cu", "Zn", "Zn", "Zn", "Zn", "Zn", "Zn", "Zn", "Zn", "Cu", "Cu", "Cu", "Cu", "Cu", "Cu", "Cu", "Cu", "Zn", "Zn", "Zn", "Zn", "Zn", "Zn", "Zn", "Zn", "Cu", "Cu", "Cu", "Cu", "Cu", "Cu", "Cu", "Cu", "Zn", "Zn", "Zn", "Zn", "Zn", "Zn", "Zn", "Zn", "Cu", "Cu", "Cu", "Cu", "Cu", "Cu", "Cu", "Cu"], "positions_angstrom": [[-3.787, 6.556, 5.5], [-1.894, 9.835, 5.5], [-1.894, 3.278, 5.5], [-0.001, 6.556, 5.5], [1.892, 9.835, 5.5], [-0.001, 13.114, 5.5], [1.892, 3.278, 5.5], [3.785, 6.556, 5.5], [-1.894, 7.649, 6.562], [-0.0, 10.928, 6.562], [-0.0, 4.37, 6.562], [1.892, 7.649, 6.562], [-3.786, 4.37, 6.562], [-5.68, 7.649, 6.562], [3.786, 4.37, 6.562], [5.678, 7.649, 6.562], [-0.001, 8.742, 7.126], [-5.68, 5.464, 7.126], [1.892, 5.464, 7.126], [3.785, 8.742, 7.126], [-1.894, 5.464, 7.126], [-3.787, 8.742, 7.126], [5.678, 5.464, 7.126], [-0.001, 2.185, 7.126], [-1.893, 7.65, 8.813], [-0.0, 10.928, 8.813], [-0.0, 4.371, 8.813], [1.893, 7.65, 8.813], [-3.786, 4.371, 8.813], [-5.679, 7.65, 8.813], [3.786, 4.371, 8.813], [5.679, 7.65, 8.813], [-0.0, 8.743, 9.375], [-5.679, 5.464, 9.375], [1.893, 5.464, 9.375], [3.786, 8.743, 9.375], [-1.893, 5.464, 9.375], [-3.786, 8.743, 9.375], [5.679, 5.464, 9.375], [-0.0, 2.185, 9.375], [-3.786, 6.558, 10.426], [-1.893, 9.836, 10.426], [-1.893, 3.279, 10.426], [-0.0, 6.558, 10.426], [1.893, 9.836, 10.426], [0.0, 0.0, 10.426], [1.893, 3.279, 10.426], [3.786, 6.558, 10.426], [-0.006, 8.742, 11.838], [-5.678, 5.464, 11.84], [1.889, 5.467, 11.835], [3.786, 8.743, 11.842], [-1.893, 5.464, 11.839], [-3.787, 8.741, 11.838], [5.677, 5.469, 11.837], [-0.001, 2.185, 11.838], [-3.791, 6.556, 12.866], [-1.902, 9.836, 12.853], [-1.889, 3.28, 12.862], [-0.007, 6.553, 12.863], [1.89, 9.834, 12.856], [0.001, 13.114, 12.861], [1.892, 3.279, 12.859], [3.779, 6.56, 12.859], [-1.901, 7.646, 13.447], [-0.006, 10.928, 13.432], [0.002, 4.369, 13.445], [1.879, 7.647, 13.441], [-3.782, 4.371, 13.442], [-5.681, 7.65, 13.445], [3.779, 4.377, 13.433], [5.683, 7.649, 13.447], [-3.802, 6.559, 15.17], [-1.904, 9.837, 15.131], [-1.881, 3.281, 15.154], [-0.017, 6.545, 15.162], [1.89, 9.836, 15.131], [0.015, 13.108, 15.16], [1.895, 3.273, 15.146], [3.776, 6.566, 15.142], [-1.898, 7.66, 15.69], [-0.012, 10.915, 15.671], [0.007, 4.363, 15.7], [1.881, 7.658, 15.689], [-3.788, 4.352, 15.684], [-5.682, 7.657, 15.697], [3.782, 4.386, 15.685], [5.676, 7.644, 15.686], [-0.004, 8.755, 16.758], [-5.681, 5.375, 16.868], [1.881, 5.45, 16.812], [3.796, 8.747, 16.776], [-1.953, 5.473, 16.852], [-3.768, 8.802, 16.828], [5.654, 5.459, 16.786], [0.03, 2.186, 16.806], [-2.672, 18.699, 19.117], [3.922, 16.173, 19.148], [1.068, 15.372, 19.209], [0.148, 19.5, 19.315], [-0.82, 23.572, 19.318], [2.986, 20.321, 19.283], [-5.557, 17.872, 19.075], [-1.775, 14.574, 19.344], [-3.658, 16.244, 19.304], [-4.612, 20.298, 19.391], [0.12, 12.936, 19.439], [-0.801, 17.032, 19.413], [-1.75, 21.123, 19.432], [2.05, 17.838, 19.245], [1.116, 21.96, 19.328], [4.844, 18.65, 19.253], [-2.258, 16.602, 21.346], [-3.191, 20.696, 21.371], [-6.012, 19.917, 21.379], [0.654, 17.47, 21.33], [-0.31, 21.569, 21.362], [3.442, 18.259, 21.298], [2.514, 22.368, 21.336], [6.236, 19.034, 21.345], [-4.137, 18.261, 21.227], [2.523, 15.801, 21.292], [-0.319, 15.003, 21.336], [-1.317, 19.042, 21.31], [-2.281, 23.121, 21.308], [1.57, 19.917, 21.35], [0.667, 24.05, 21.28], [4.375, 20.706, 21.362], [-2.713, 18.694, 23.361], [3.912, 16.234, 23.361], [1.073, 15.415, 23.361], [0.126, 19.513, 23.361], [-0.82, 23.612, 23.361], [2.966, 20.333, 23.361], [-5.553, 17.874, 23.361], [-1.767, 14.595, 23.361], [-3.66, 16.234, 23.361], [-4.606, 20.333, 23.361], [0.126, 12.956, 23.361], [-0.82, 17.054, 23.361], [-1.767, 21.152, 23.361], [2.019, 17.874, 23.361], [1.073, 21.972, 23.361], [4.859, 18.694, 23.361], [-2.24, 16.644, 25.416], [-3.187, 20.743, 25.416], [-6.026, 19.923, 25.416], [0.599, 17.464, 25.416], [-0.347, 21.562, 25.416], [3.439, 18.284, 25.416], [2.492, 22.382, 25.416], [6.278, 19.103, 25.416], [-4.133, 18.284, 25.416], [2.492, 15.824, 25.416], [-0.347, 15.005, 25.416], [-1.294, 19.103, 25.416], [-2.24, 23.202, 25.416], [1.546, 19.923, 25.416], [0.599, 24.021, 25.416], [4.385, 20.743, 25.416]]}, "structure_relaxed_by_DFT": {"cell_angstrom": [[7.572, 6.558, 0.0], [-7.572, 6.558, 0.0], [0.0, 0.0, 30.916]], "elements": ["F", "F", "F", "F", "F", "F", "F", "F", "Y", "Y", "Y", "Y", "Y", "Y", "Y", "Y", "O", "O", "O", "O", "O", "O", "O", "O", "O", "O", "O", "O", "O", "O", "O", "O", "Y", "Y", "Y", "Y", "Y", "Y", "Y", "Y", "F", "F", "F", "F", "F", "F", "F", "F", "F", "F", "F", "F", "F", "F", "F", "F", "Y", "Y", "Y", "Y", "Y", "Y", "Y", "Y", "O", "O", "O", "O", "O", "O", "O", "O", "O", "O", "O", "O", "O", "O", "O", "O", "Y", "Y", "Y", "Y", "Y", "Y", "Y", "Y", "F", "F", "F", "F", "F", "F", "F", "F", "Zn", "Zn", "Zn", "Zn", "Zn", "Zn", "Zn", "Zn", "Cu", "Cu", "Cu", "Cu", "Cu", "Cu", "Cu", "Cu", "Zn", "Zn", "Zn", "Zn", "Zn", "Zn", "Zn", "Zn", "Cu", "Cu", "Cu", "Cu", "Cu", "Cu", "Cu", "Cu", "Zn", "Zn", "Zn", "Zn", "Zn", "Zn", "Zn", "Zn", "Cu", "Cu", "Cu", "Cu", "Cu", "Cu", "Cu", "Cu", "Zn", "Zn", "Zn", "Zn", "Zn", "Zn", "Zn", "Zn", "Cu", "Cu", "Cu", "Cu", "Cu", "Cu", "Cu", "Cu"], "positions_angstrom": [[-3.787, 6.556, 5.5], [-1.894, 9.835, 5.5], [-1.894, 3.278, 5.5], [-0.001, 6.556, 5.5], [1.892, 9.835, 5.5], [-0.001, 13.114, 5.5], [1.892, 3.278, 5.5], [3.785, 6.556, 5.5], [-1.894, 7.649, 6.562], [-0.0, 10.928, 6.562], [-0.0, 4.37, 6.562], [1.892, 7.649, 6.562], [-3.786, 4.37, 6.562], [-5.68, 7.649, 6.562], [3.786, 4.37, 6.562], [5.678, 7.649, 6.562], [-0.001, 8.742, 7.126], [-5.68, 5.464, 7.126], [1.892, 5.464, 7.126], [3.785, 8.742, 7.126], [-1.894, 5.464, 7.126], [-3.787, 8.742, 7.126], [5.678, 5.464, 7.126], [-0.001, 2.185, 7.126], [-1.893, 7.65, 8.813], [-0.0, 10.928, 8.813], [-0.0, 4.371, 8.813], [1.893, 7.65, 8.813], [-3.786, 4.371, 8.813], [-5.679, 7.65, 8.813], [3.786, 4.371, 8.813], [5.679, 7.65, 8.813], [-0.0, 8.743, 9.375], [-5.679, 5.464, 9.375], [1.893, 5.464, 9.375], [3.786, 8.743, 9.375], [-1.893, 5.464, 9.375], [-3.786, 8.743, 9.375], [5.679, 5.464, 9.375], [-0.0, 2.185, 9.375], [-3.786, 6.558, 10.426], [-1.893, 9.836, 10.426], [-1.893, 3.279, 10.426], [0.0, 6.558, 10.426], [1.893, 9.836, 10.426], [0.0, 0.0, 10.426], [1.893, 3.279, 10.426], [3.786, 6.558, 10.426], [-0.006, 8.74, 11.791], [-5.678, 5.463, 11.792], [1.89, 5.465, 11.789], [3.786, 8.741, 11.794], [-1.892, 5.463, 11.792], [-3.787, 8.74, 11.791], [5.678, 5.467, 11.789], [0.001, 2.184, 11.79], [-3.788, 6.555, 12.84], [-1.898, 9.833, 12.829], [-1.887, 3.278, 12.836], [-0.008, 6.553, 12.838], [1.891, 9.835, 12.829], [0.003, 13.112, 12.835], [1.893, 3.277, 12.831], [3.783, 6.559, 12.83], [-1.901, 7.645, 13.405], [-0.006, 10.928, 13.39], [0.004, 4.37, 13.4], [1.881, 7.647, 13.396], [-3.78, 4.37, 13.397], [-5.678, 7.648, 13.399], [3.782, 4.375, 13.39], [5.686, 7.647, 13.402], [-3.8, 6.554, 15.106], [-1.901, 9.832, 15.074], [-1.882, 3.279, 15.089], [-0.02, 6.546, 15.098], [1.892, 9.84, 15.068], [0.018, 13.106, 15.096], [1.894, 3.27, 15.08], [3.781, 6.566, 15.073], [-1.899, 7.657, 15.659], [-0.009, 10.916, 15.637], [0.009, 4.364, 15.657], [1.884, 7.655, 15.642], [-3.784, 4.352, 15.645], [-5.68, 7.654, 15.654], [3.784, 4.385, 15.638], [5.678, 7.643, 15.646], [0.005, 8.754, 16.653], [-5.677, 5.391, 16.764], [1.895, 5.455, 16.668], [3.787, 8.744, 16.659], [-1.941, 5.459, 16.742], [-3.78, 8.79, 16.711], [5.661, 5.46, 16.66], [0.026, 2.186, 16.694], [-2.667, 18.698, 19.144], [3.921, 16.197, 19.18], [1.067, 15.375, 19.217], [0.142, 19.515, 19.282], [-0.822, 23.579, 19.302], [2.979, 20.324, 19.276], [-5.558, 17.895, 19.097], [-1.774, 14.593, 19.327], [-3.671, 16.257, 19.343], [-4.589, 20.319, 19.403], [0.11, 12.946, 19.407], [-0.791, 17.043, 19.424], [-1.767, 21.124, 19.43], [2.023, 17.837, 19.318], [1.107, 21.972, 19.349], [4.859, 18.676, 19.324], [-2.253, 16.611, 21.348], [-3.185, 20.705, 21.378], [-6.018, 19.912, 21.36], [0.641, 17.464, 21.351], [-0.313, 21.565, 21.357], [3.444, 18.261, 21.32], [2.508, 22.362, 21.346], [6.263, 19.056, 21.353], [-4.138, 18.265, 21.248], [2.516, 15.799, 21.302], [-0.321, 15.006, 21.342], [-1.304, 19.06, 21.315], [-2.266, 23.142, 21.319], [1.564, 19.906, 21.344], [0.659, 24.037, 21.288], [4.378, 20.712, 21.357], [-2.71, 18.693, 23.362], [3.916, 16.234, 23.362], [1.076, 15.414, 23.362], [0.13, 19.512, 23.362], [-0.817, 23.611, 23.362], [2.969, 20.332, 23.362], [-5.549, 17.873, 23.362], [-1.763, 14.594, 23.362], [-3.656, 16.234, 23.362], [-4.603, 20.332, 23.362], [0.13, 12.955, 23.362], [-0.817, 17.053, 23.362], [-1.763, 21.152, 23.362], [2.023, 17.873, 23.362], [1.076, 21.972, 23.362], [4.862, 18.693, 23.362], [-2.237, 16.644, 25.417], [-3.183, 20.742, 25.417], [-6.023, 19.922, 25.417], [0.603, 17.463, 25.417], [-0.344, 21.562, 25.417], [3.442, 18.283, 25.417], [2.496, 22.381, 25.417], [6.282, 19.103, 25.417], [-4.13, 18.283, 25.417], [2.496, 15.824, 25.417], [-0.344, 15.004, 25.417], [-1.29, 19.103, 25.417], [-2.237, 23.201, 25.417], [1.549, 19.922, 25.417], [0.603, 24.021, 25.417], [4.389, 20.742, 25.417]]}, "run_times": ["search of a film's placings with PET-MAD (160 atoms): 133 s on 16 vCPUs (AMD EPYC).", "r²SCAN+rVV10 relaxation of a slab, 5 runs (64 to 160 atoms): 40 to 998 s each on 16 vCPUs (AMD EPYC, Intel Xeon).", "r²SCAN+rVV10 levels of a slab (160 atoms): 159 s on 16 vCPUs (AMD EPYC)."]}